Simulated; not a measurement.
{"series": "Capture at the (+2/+1) level of Ga_i in wurtzite GaN, alone and with a neighbouring defect", "what_changes": "the neighbour", "about": "These values are gathered from the members' own records, and the series may have further members that aren't given here. A pair of members is compared in the methods that have both. The methods disagree on it if two put it in opposite orders, each by more than any stated margin, and it's otherwise too close to tell if one is within that margin. Signs are counted likewise. A percentage is null where the mean size is within the margin. Agreement between methods doesn't show that they're right.", "quantities": [{"quantity": "the level above the valence band, in eV", "methods_and_checks": ["DFT, in supercells of 120 to 224 sites, with the screened hybrid HSE06, r²SCAN with 1/ε∞ of exact exchange (DD-r²SCAN), the middle-range hybrid HISS and plain r²SCAN. Each has its own band edges and its own curves, along the line between the two charges' minima. A small v is a vacancy. HSE06's levels passed their lab check, missing 55 measured ones, mostly in Si, Ge and GaN, by 0.13 eV on average (10% of the gap), while HISS's and r²SCAN's failed it. HSE06's differences within a host missed by 0.14 eV, nearly their own mean size, its only three in oxides were about 0.4 eV too shallow, and no gate oxide or silicon nitride was checked."], "members": [{"member": "Ga_i", "note": "Its own record has further notes.", "HSE06": 2.03, "DD-r²SCAN": 2.29, "HISS": 2.38, "r²SCAN": 1.52}, {"member": "Al_Ga–Ga_i", "note": "+2 is never the stable charge if another defect of the same atoms counts at +3.", "HSE06": 2.02, "DD-r²SCAN": 2.27, "HISS": 2.38, "r²SCAN": 1.5}, {"member": "P_N–Ga_i", "note": "+2 is never the stable charge.", "HSE06": 1.87, "DD-r²SCAN": 2.1, "HISS": 2.21, "r²SCAN": 1.34}, {"member": "Sc_Ga–Ga_i", "note": "+2 is never the stable charge if another defect of the same atoms counts at +3 and +1. Its own record has further notes. In Sc_Ga–Ga_i(+2), Sc has left its site. In Sc_Ga–Ga_i(+1), Sc has left its site.", "HSE06": 2.39, "DD-r²SCAN": 2.67, "HISS": 2.88, "r²SCAN": 1.78}, {"member": "Mn_Ga–Ga_i", "note": "Its own record has further notes. In Mn_Ga–Ga_i(+2), Mn has left its site. In Mn_Ga–Ga_i(+1), Mn has left its site.", "HSE06": 2.64, "DD-r²SCAN": 2.89, "HISS": 3.08, "r²SCAN": 1.81}, {"member": "Fe_Ga–Ga_i", "note": "Its own record has further notes. In Fe_Ga–Ga_i(+2), Fe has left its site. In Fe_Ga–Ga_i(+1), Fe has left its site.", "HSE06": 1.8, "DD-r²SCAN": 2.02, "HISS": 2.12, "r²SCAN": 1.2}, {"member": "As_N–Ga_i", "note": "+2 is never the stable charge. Its own record has further notes.", "HSE06": 1.86, "DD-r²SCAN": 2.09, "HISS": 2.19, "r²SCAN": 1.33}, {"member": "In_Ga–Ga_i", "note": "+2 is never the stable charge.", "HSE06": 1.99, "DD-r²SCAN": 2.24, "HISS": 2.35, "r²SCAN": 1.46}], "agreement": {"margin": 0.03, "all methods": {"on_each_member's_sign": {"agree": 8, "disagree": 0}, "on_each_pair's_order": {"agree": 23, "disagree": 0, "too_close_to_tell": 5}}, "DD-r²SCAN against HSE06": {"on_each_member's_sign": {"agree": 8, "disagree": 0}, "on_each_pair's_order": {"agree": 25, "disagree": 0, "too_close_to_tell": 3}, "mean_difference": 0.246, "mean_absolute_difference_as_percent_of_the_mean_size": 11.9, "mean_absolute_difference_in_changes_between_members_as_percent_of_their_mean_size": 7.0}, "HISS against HSE06": {"on_each_member's_sign": {"agree": 8, "disagree": 0}, "on_each_pair's_order": {"agree": 24, "disagree": 0, "too_close_to_tell": 4}, "mean_difference": 0.374, "mean_absolute_difference_as_percent_of_the_mean_size": 18.0, "mean_absolute_difference_in_changes_between_members_as_percent_of_their_mean_size": 20.0}, "r²SCAN against HSE06": {"on_each_member's_sign": {"agree": 8, "disagree": 0}, "on_each_pair's_order": {"agree": 24, "disagree": 0, "too_close_to_tell": 4}, "mean_difference": -0.583, "mean_absolute_difference_as_percent_of_the_mean_size": 28.1, "mean_absolute_difference_in_changes_between_members_as_percent_of_their_mean_size": 32.1}}}, {"quantity": "the mean of the two charges' relaxation energies, in eV", "methods_and_checks": ["DFT, in supercells of 120 to 224 sites, with the screened hybrid HSE06, r²SCAN with 1/ε∞ of exact exchange (DD-r²SCAN), the middle-range hybrid HISS and plain r²SCAN. Each has its own band edges and its own curves, along the line between the two charges' minima. A small v is a vacancy. These missed their lab check: 20 in HSE06, mostly in GaN, were too large by 0.17 eV on average (53% of their mean), as an offset and not a factor, though changes within a host were good to 28%."], "members": [{"member": "Ga_i", "note": "Its own record has further notes.", "HSE06": 0.96, "DD-r²SCAN": 0.99, "HISS": 1.11, "r²SCAN": 0.83}, {"member": "Al_Ga–Ga_i", "note": "+2 is never the stable charge if another defect of the same atoms counts at +3.", "HSE06": 0.92, "DD-r²SCAN": 0.95, "HISS": 1.0, "r²SCAN": 0.79}, {"member": "P_N–Ga_i", "note": "+2 is never the stable charge.", "HSE06": 0.87, "DD-r²SCAN": 0.88, "HISS": 0.95, "r²SCAN": 0.79}, {"member": "Sc_Ga–Ga_i", "note": "+2 is never the stable charge if another defect of the same atoms counts at +3 and +1. Its own record has further notes. In Sc_Ga–Ga_i(+2), Sc has left its site. In Sc_Ga–Ga_i(+1), Sc has left its site. HSE06's, DD-r²SCAN's and r²SCAN's rest on an extended curve.", "HSE06": 1.37, "DD-r²SCAN": 1.45, "HISS": 1.67, "r²SCAN": 1.17}, {"member": "Mn_Ga–Ga_i", "note": "Its own record has further notes. In Mn_Ga–Ga_i(+2), Mn has left its site. In Mn_Ga–Ga_i(+1), Mn has left its site. HSE06's, DD-r²SCAN's and r²SCAN's rest on an extended curve.", "HISS": 1.49}, {"member": "Fe_Ga–Ga_i", "note": "Its own record has further notes. In Fe_Ga–Ga_i(+2), Fe has left its site. In Fe_Ga–Ga_i(+1), Fe has left its site.", "HSE06": 0.74, "DD-r²SCAN": 0.78, "HISS": 0.78, "r²SCAN": 0.7}, {"member": "As_N–Ga_i", "note": "+2 is never the stable charge. Its own record has further notes.", "HSE06": 0.86, "HISS": 0.95, "r²SCAN": 0.78}, {"member": "In_Ga–Ga_i", "note": "+2 is never the stable charge.", "DD-r²SCAN": 0.92, "HISS": 1.0, "r²SCAN": 0.79}]}, {"quantity": "the classical barrier to capturing an electron, in eV, where the level is in the gap and the curves give one under 2.5", "methods_and_checks": ["DFT, in supercells of 120 to 224 sites, with the screened hybrid HSE06, r²SCAN with 1/ε∞ of exact exchange (DD-r²SCAN), the middle-range hybrid HISS and plain r²SCAN. Each has its own band edges and its own curves, along the line between the two charges' minima. A small v is a vacancy. These missed their lab check: half of 16 in HSE06 were 0.12 to 2.3 eV where the measured activation energy is under 0.09, so a high one doesn't show that the real capture is slow."], "members": [{"member": "Ga_i", "note": "Its own record has further notes. r²SCAN's rests on an extended curve.", "HSE06": 0.08, "r²SCAN": 0.01}, {"member": "Al_Ga–Ga_i", "note": "+2 is never the stable charge if another defect of the same atoms counts at +3. HSE06's and r²SCAN's rest on an extended curve.", "HSE06": 0.04, "r²SCAN": 0.0}, {"member": "P_N–Ga_i", "note": "+2 is never the stable charge.", "r²SCAN": 0.04}, {"member": "Sc_Ga–Ga_i", "note": "+2 is never the stable charge if another defect of the same atoms counts at +3 and +1. Its own record has further notes. In Sc_Ga–Ga_i(+2), Sc has left its site. In Sc_Ga–Ga_i(+1), Sc has left its site. DD-r²SCAN's rests on an extended curve.", "HSE06": 0.09, "DD-r²SCAN": 0.05, "HISS": 0.07}, {"member": "Mn_Ga–Ga_i", "note": "Its own record has further notes. In Mn_Ga–Ga_i(+2), Mn has left its site. In Mn_Ga–Ga_i(+1), Mn has left its site. HSE06's is 0.2 to 0.3, by where the extension begins."}, {"member": "Fe_Ga–Ga_i", "note": "Its own record has further notes. In Fe_Ga–Ga_i(+2), Fe has left its site. In Fe_Ga–Ga_i(+1), Fe has left its site. r²SCAN's rests on an extended curve.", "r²SCAN": 0.08}, {"member": "As_N–Ga_i", "note": "+2 is never the stable charge. Its own record has further notes.", "r²SCAN": 0.04}, {"member": "In_Ga–Ga_i", "note": "+2 is never the stable charge. r²SCAN's rests on an extended curve.", "HSE06": 0.07, "r²SCAN": 0.01}]}, {"quantity": "the classical barrier to capturing a hole, in eV, where the level is in the gap and the curves give one under 2.5", "methods_and_checks": ["DFT, in supercells of 120 to 224 sites, with the screened hybrid HSE06, r²SCAN with 1/ε∞ of exact exchange (DD-r²SCAN), the middle-range hybrid HISS and plain r²SCAN. Each has its own band edges and its own curves, along the line between the two charges' minima. A small v is a vacancy. These missed their lab check: half of 16 in HSE06 were 0.12 to 2.3 eV where the measured activation energy is under 0.09, so a high one doesn't show that the real capture is slow."], "members": [{"member": "Ga_i", "note": "Its own record has further notes."}, {"member": "Al_Ga–Ga_i", "note": "+2 is never the stable charge if another defect of the same atoms counts at +3."}, {"member": "P_N–Ga_i", "note": "+2 is never the stable charge."}, {"member": "Sc_Ga–Ga_i", "note": "+2 is never the stable charge if another defect of the same atoms counts at +3 and +1. Its own record has further notes. In Sc_Ga–Ga_i(+2), Sc has left its site. In Sc_Ga–Ga_i(+1), Sc has left its site."}, {"member": "Mn_Ga–Ga_i", "note": "Its own record has further notes. In Mn_Ga–Ga_i(+2), Mn has left its site. In Mn_Ga–Ga_i(+1), Mn has left its site.", "r²SCAN": 0.03}, {"member": "Fe_Ga–Ga_i", "note": "Its own record has further notes. In Fe_Ga–Ga_i(+2), Fe has left its site. In Fe_Ga–Ga_i(+1), Fe has left its site. HSE06's rests on an extended curve."}, {"member": "As_N–Ga_i", "note": "+2 is never the stable charge. Its own record has further notes."}, {"member": "In_Ga–Ga_i", "note": "+2 is never the stable charge."}]}]}